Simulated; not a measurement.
{"formula": "Ag3ZrF7", "space_group": "Cm", "property": "infrared spectrum", "method": {"name": "r²SCAN, from the harmonic vibrations at Γ and the Born charges", "program": "dft", "known_error": "In our tests of r²SCAN on 200 measured infrared and Raman lines of 41 crystals, half of the frequencies were within 1.6% and nine in ten within 7%, soft ones worst, but no intensity was compared with a measurement."}, "notes": ["By symmetry, the optical modes are 17A′ + 13A″, seen in both Raman and infrared spectra.", "Only a few kinds of bond are examined in naming a mode's motion, so it may also stretch others.", "The lines are at their harmonic, transverse frequencies. Stability away from Γ wasn't calculated. Intensities are areas, averaged over directions and for a mole of the formula as it's written. A relative one has the largest as 100. Brackets give the direction of the field that is absorbed. Only the main shares of the kinetic energy are given.", "The remaining notes are on the crystal's structure and ground state.", "r²SCAN puts Cu's and Ag's filled d levels too high, so such a compound's gap is typically 1 to 2 eV too narrow, and can close."], "caution": "Some of these results are doubtful; see the notes after them.", "structure": {"cell": {"a": 7.73, "b": 7.612, "c": 6.272, "beta": 119.99}, "sites": [["Ag", "2a", 0, 0, 0], ["Ag", "4b", 0.0103, 0.214, 0.6062], ["Zr", "2a", 0.5563, 0, 0.1073], ["F", "2a", 0.3392, 0, 0.2043], ["F", "2a", 0.6304, 0, 0.8292], ["F", "2a", 0.8697, 0, 0.2804], ["F", "4b", 0.1453, 0.2884, 0.338], ["F", "4b", 0.3651, 0.1892, 0.8626]], "relaxed_in": "r²SCAN", "starting_structure": "a calculated one from the Alexandria database"}, "values": {"infrared_active_lines": 30, "strongest_line_cm-1": 437, "its_intensity_km_per_mol": 549, "total_intensity_km_per_mol": 2892, "highest_polar_longitudinal_frequency_cm-1": 554, "lines": [{"frequency_cm-1": 20, "symmetry": "A″ (∥ b)", "relative_intensity": 7, "raman_active": true, "kinetic_energy": "F 50%, Ag 45%"}, {"frequency_cm-1": 43, "symmetry": "A′ (⊥ b)", "relative_intensity": 0, "raman_active": true, "kinetic_energy": "Ag 71%, F 29%"}, {"frequency_cm-1": 53, "symmetry": "A″ (∥ b)", "relative_intensity": 1, "raman_active": true, "kinetic_energy": "Ag 74%, F 26%"}, {"frequency_cm-1": 65, "symmetry": "A′ (⊥ b)", "relative_intensity": 10, "raman_active": true, "kinetic_energy": "Ag 54%, F 40%"}, {"frequency_cm-1": 81, "symmetry": "A′ (⊥ b)", "relative_intensity": 3, "raman_active": true, "kinetic_energy": "Ag 56%, F 42%"}, {"frequency_cm-1": 91, "symmetry": "A″ (∥ b)", "relative_intensity": 2, "raman_active": true, "kinetic_energy": "Ag 55%, F 45%"}, {"frequency_cm-1": 98, "symmetry": "A′ (⊥ b)", "relative_intensity": 1, "raman_active": true, "kinetic_energy": "Ag 84%"}, {"frequency_cm-1": 102, "symmetry": "A″ (∥ b)", "relative_intensity": 0, "raman_active": true, "kinetic_energy": "F 54%, Ag 46%"}, {"frequency_cm-1": 113, "symmetry": "A″ (∥ b)", "relative_intensity": 7, "raman_active": true, "kinetic_energy": "F 65%, Ag 24%"}, {"frequency_cm-1": 119, "symmetry": "A′ (⊥ b)", "relative_intensity": 2, "raman_active": true, "kinetic_energy": "F 65%, Ag 23%"}, {"frequency_cm-1": 121, "symmetry": "A″ (∥ b)", "relative_intensity": 0, "raman_active": true, "kinetic_energy": "Ag 65%, F 34%"}, {"frequency_cm-1": 148, "symmetry": "A″ (∥ b)", "relative_intensity": 6, "raman_active": true, "kinetic_energy": "F 67%, Ag 29%"}, {"frequency_cm-1": 160, "symmetry": "A′ (⊥ b)", "relative_intensity": 12, "raman_active": true, "kinetic_energy": "F 54%, Ag 35%"}, {"frequency_cm-1": 168, "symmetry": "A′ (⊥ b)", "relative_intensity": 23, "raman_active": true, "kinetic_energy": "Ag 47%, F 32%, Zr 21%"}, {"frequency_cm-1": 203, "symmetry": "A′ (⊥ b)", "relative_intensity": 1, "raman_active": true, "kinetic_energy": "F 95%"}, {"frequency_cm-1": 205, "symmetry": "A″ (∥ b)", "relative_intensity": 0, "raman_active": true, "kinetic_energy": "F 97%"}, {"frequency_cm-1": 240, "symmetry": "A″ (∥ b)", "relative_intensity": 30, "raman_active": true, "kinetic_energy": "F 67%, Zr 32%"}, {"frequency_cm-1": 256, "symmetry": "A′ (⊥ b)", "relative_intensity": 15, "raman_active": true, "kinetic_energy": "F 96%"}, {"frequency_cm-1": 266, "symmetry": "A′ (⊥ b)", "relative_intensity": 31, "raman_active": true, "kinetic_energy": "F 70%, Zr 26%"}, {"frequency_cm-1": 278, "symmetry": "A′ (⊥ b)", "relative_intensity": 39, "raman_active": true, "kinetic_energy": "F 75%, Zr 23%"}, {"frequency_cm-1": 279, "symmetry": "A″ (∥ b)", "relative_intensity": 16, "raman_active": true, "kinetic_energy": "F 98%"}, {"frequency_cm-1": 322, "symmetry": "A′ (⊥ b)", "relative_intensity": 6, "raman_active": true, "kinetic_energy": "F 98%", "motion": "stretches Zr–F"}, {"frequency_cm-1": 330, "symmetry": "A″ (∥ b)", "relative_intensity": 1, "raman_active": true, "kinetic_energy": "F 98%"}, {"frequency_cm-1": 345, "symmetry": "A′ (⊥ b)", "relative_intensity": 9, "raman_active": true, "kinetic_energy": "F 99%"}, {"frequency_cm-1": 386, "symmetry": "A′ (⊥ b)", "relative_intensity": 22, "raman_active": true, "kinetic_energy": "F 93%", "motion": "stretches Zr–F"}, {"frequency_cm-1": 399, "symmetry": "A″ (∥ b)", "relative_intensity": 40, "raman_active": true, "kinetic_energy": "F 89%", "motion": "stretches Zr–F"}, {"frequency_cm-1": 432, "symmetry": "A′ (⊥ b)", "relative_intensity": 83, "raman_active": true, "kinetic_energy": "F 82%, Zr 18%", "motion": "stretches Zr–F"}, {"frequency_cm-1": 437, "symmetry": "A′ (⊥ b)", "relative_intensity": 100, "raman_active": true, "kinetic_energy": "F 73%, Zr 27%", "motion": "stretches Zr–F"}, {"frequency_cm-1": 447, "symmetry": "A″ (∥ b)", "relative_intensity": 52, "raman_active": true, "kinetic_energy": "F 85%, Zr 15%", "motion": "stretches Zr–F"}, {"frequency_cm-1": 546, "symmetry": "A′ (⊥ b)", "relative_intensity": 7, "raman_active": true, "kinetic_energy": "F 99%", "motion": "stretches Zr–F"}]}, "ground_state": {"method": "r²SCAN", "program": "dft", "energy_above_hull_meV_per_atom": 15, "magnetic_order": "none"}, "notes_on_the_results": {"notes": ["The second strongest line, at 432 cm⁻¹, is 83% as strong as the strongest, so a small error could make them change places.", "The Born charges, as means over directions and each element's atoms, are 1.40 for Ag, 4.74 for Zr and −1.28 for F. A line's dipole needn't follow from the mean Born charges, since their principal values run from 1.04 to 1.68 for Ag and from −1.97 to −0.75 for F.", "The polar mode at 20 cm⁻¹ is so soft that a small error in the forces would move it far.", "The lowest vibration at Γ, at 20 cm⁻¹, is too near zero to tell whether the crystal would distort.", "In this method a strain lowers the structure's energy, so it is mechanically unstable, and these values are for it undistorted."]}, "run_times": {"this_property": ["r²SCAN DFPT Γ-point phonons, permittivity and Born charges with their ground state (11 atoms, 100 k-points, further k-points of its own for the field's response): 79 s on 16 vCPUs (Intel Xeon)."]}}